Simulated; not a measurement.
{"formula": "Y6PtSe5", "space_group": "C2/m", "property": "surface energy and work function", "of": {"face": "(1 0 -1)", "termination": "Y, with Y4PtSe5 at 0.12 Å beneath it as cut"}, "method": {"name": "r²SCAN on a slab", "program": "dft", "known_error": "In our r²SCAN tests, work functions were 0.2 eV too low on average and up to 0.7 (37 faces of 16 crystals), and five elements' mean surface energies within 21% of measurement; compounds' are untested."}, "notes": ["The surface stress is rough: in our test on one face of a metal, it went from 0.8 to 1.9 N/m with the mesh and the thickness.", "The cut breaks 9.9 Y–Se (2.91 to 3.03 Å) and 2.0 Y–Pt (2.78 Å) bonds per nm², for the two new faces together.", "The slab is bare and stoichiometric. A learned potential (PET-OMat) chose its cut and starting positions, from which r²SCAN relaxed it. A reconstruction may have been missed, and no other thickness was tried.", "The values leave out spin–orbit coupling."], "structure": {"cell": {"a": 7.13, "b": 12.326, "c": 7.107, "beta": 109.58}, "sites": [["Y", "4i", 0.2369, 0, 0.7583], ["Y", "8j", 0.2368, 0.1586, 0.2378], ["Pt", "2a", 0, 0, 0], ["Se", "2d", 0, 0.5, 0.5], ["Se", "4g", 0, 0.3343, 0], ["Se", "4h", 0, 0.1751, 0.5]], "relaxed_in": "r²SCAN", "starting_structure": "a calculated one from the Alexandria database", "slab": {"atoms": 48, "thickness_A": 11.6, "surface_cell": {"a": 8.21, "b": 12.33, "gamma": 90.0}}}, "values": {"surface_energy_J_per_m2": 0.74, "work_function_eV": 2.87, "tensile_surface_stress_averaged_over_directions_N_per_m": 1.6, "outer_atoms_move_out_from_slab_middle_A": {"Y": -0.35}}, "ground_state": {"method": "r²SCAN", "program": "dft", "energy_above_hull_meV_per_atom": 0, "magnetic_order": "none"}, "run_times": {"this_property": ["The learned potential PET-OMat, first guess at the structure, which DFT may not use (12 atoms): 8 s on 4 vCPUs (Intel Xeon).", "The learned potential PET-OMat, screening and relaxations of candidate slabs, 3 runs (at most 112 atoms): from 26 s (1 face) to 3.3 min (17 faces) on 16 vCPUs (AMD EPYC), summing to 4.3 min.", "r²SCAN relaxation in a fixed cell, 3 runs (cell with vacuum, 5 steps): from 37 s (24 atoms, 36 k-points) to 79 s (48 atoms, 16 k-points) on 16 vCPUs (AMD EPYC), summing to 2.8 min.", "r²SCAN single point, 6 runs: from 34 s (24 atoms, 64 k-points, cell with vacuum) to 2.7 min (48 atoms, 35 k-points, cell with vacuum) on 16 vCPUs, summing to 7.8 min.", "Together these used 4.0 vCPU-hours.", "These runs were for 3 cuts of its faces together."]}}